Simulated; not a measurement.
{"formula": "Cu3AsS4", "space_group": "I-42m", "property": "point defect", "of": {"defect": "Mn on Cu's site", "site": ["Cu", "4d", 0, 0.5, 0.25]}, "method": {"name": "HSE06 supercell at one k-point, with the atoms held where r²SCAN left them after a search in PBEsol, and corrected for its size", "program": "VASP 6.6.1, with our DFT code for the band gap and the permittivities, and pydefect 0.10.1 for the correction", "known_error": "Twelve levels of V to Ni in five semiconductors, none an oxide or halide, lay 0.2 eV too near the valence band on average and up to 0.75; those tests had no host whose gap r²SCAN closes."}, "notes": ["Charges from +4 to 0 were calculated, in a supercell of 48 atoms whose images lie 9.8 Å apart. There, at one mean-value k-point, away from Γ, VASP relaxed 22 defect structures with PBEsol, and then, with r²SCAN, the best at each charge that the defect held. A relaxation stops, often at its first step in the second functional, once it is predicted to gain under 4 meV more in the first or 8 meV in the second, and that gain is counted. One that runs out of steps may have up to 50 meV left. The size correction (after Kumagai and Oba) uses a static permittivity of 15.9 to 16.4 by axis, from our DFT code's perturbation theory with r²SCAN. That functional gives this crystal next to no gap, so the permittivity is a rough one, from a coarse k-mesh that avoids the points of high symmetry. Of two sites it is on the one that is lowest at a charge of +4, by 0.08 eV in PBEsol. Its other charges were started only there, and on another site its levels may differ.", "VASP then ran HSE06 on one of the defect's structures and on the perfect cell, with the atoms held. Those are the states that were stable in r²SCAN or might become so, and the hybrid hasn't tested any other charge. The valence-band top is the perfect cell's highest level, moved by r²SCAN's step from its k-point to the true top, and the gap of 0.7 eV is HSE06's by our DFT code.", "Only the nearest neighbours are listed, so longer bonds may be left out.", "The remaining notes are on the crystal's structure and ground state.", "r²SCAN puts Cu's and Ag's filled d levels too high, so such a compound's gap is typically 0.6 to 1.1 eV too narrow, and can close."], "caution": "Some of these results are doubtful; see the notes after them.", "values": {"host_band_gap_eV": 0.73, "stable_charges": [0], "further_charges_may_be_stable": true, "transition_levels": []}, "structure": {"cell": {"a": 5.259, "c": 10.481}, "sites": [["Cu", "2a", 0, 0, 0], ["Cu", "4d", 0, 0.5, 0.25], ["As", "2b", 0, 0, 0.5], ["S", "8i", 0.2531, 0.2531, 0.1258]], "relaxed_in": "r²SCAN", "starting_structure": "a calculated one from the Materials Cloud three-dimensional crystals database, as copied in the data set Massive Atomic Diversity"}, "ground_state": {"method": "r²SCAN", "program": "our DFT code", "energy_above_hull_meV_per_atom": 22, "magnetic_order": "none"}, "notes_on_the_results": {"notes": ["The defect is neutral at every Fermi level, with no level found in the gap. No positive state was found to be stable in the gap. No negative state was found to be stable in the gap.", "Counting from the valence-band top, the study from r²SCAN's energies, in the same gap, has no level in the gap.", "At a charge of 0, it has 4 S at 2.07 to 2.10 Å, where Cu had 4 S at 2.27 Å.", "Where Mn has a partly filled d or f shell, its levels are less sure, since its structures and spins are r²SCAN's, and a hybrid too can misplace such a shell. No run was made at a negative charge, since the search stops where PBEsol shows no level of the defect's own for more electrons, so such a state isn't ruled out.", "In r²SCAN the crystal's bands meet or nearly do, so its step to the valence-band top is rough."]}, "run_times": {"this_property": ["Our DFT code, r²SCAN single point, 2 runs (8 atoms): 7 s (75 k-points) and 11 s (245 k-points) on 4 vCPUs (AMD EPYC).", "Our DFT code, r²SCAN single point with band energies, 3 runs (8 atoms, 147 k-points): from 12 s (bands at 4 k-points) to 22 s (bands at 90 k-points) on 4 vCPUs (AMD EPYC), summing to 47 s.", "Our DFT code, r²SCAN single point with band energies (8 atoms, 147 k-points, bands at 463 k-points): 17 s on 16 vCPUs (AMD EPYC).", "Our DFT code, HSE06 single point with band energies, 2 runs (8 atoms, 5×5×5 k-mesh): 54 s (bands at 3 k-points) and 58 s (bands at 4 k-points) on 16 vCPUs (AMD EPYC).", "Our DFT code, HSE06 single point (8 atoms, 5×5×5 k-mesh): 28 s on 16 vCPUs (AMD EPYC).", "Our DFT code, r²SCAN DFPT permittivity and Born charges with their ground state (8 atoms, 75 k-points): 3.4 min on 4 vCPUs (AMD EPYC).", "Our DFT code, r²SCAN DFPT Γ-point phonons with their ground state (8 atoms, 75 k-points): 24 min on 4 vCPUs (AMD EPYC).", "pydefect, finite-size charge corrections, 15 runs: 2 to 3 s each on 4 vCPUs, summing to 34 s.", "Its runs, timed or not, include those on the perfect crystal, and the semilocal search for the defect's structures."]}}